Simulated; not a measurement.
{"formula": "Ti6Ge2Si", "space_group": "P-62m", "property": "orbital make-up of the electronic states", "method": {"name": "r²SCAN, with Löwdin's projections of the states", "program": "our DFT code", "known_error": "In our tests on 61 crystals, our DFT code and VASP agreed within 0.05 eV on a centre and 1 point on a share nine times in ten, but another choice of orbitals often changes a share by 10 to 60% of itself, and typically moves a centre by 0.1 eV, or by 0.3 for an early metal's d and 0.7 for a metal's p."}, "notes": ["Our DFT code projects the states on free atoms' orbitals, made orthogonal by Löwdin's method, and our own script averages over energy, so counts and shares are approximate.", "A shell's centre is the mean energy of the middle 80% of its filled states, over all its element's atoms, and its marks are the means around their 10% and 90% points. Its count includes its share of the bonds, so a formally empty shell has one too.", "Energies are from the Fermi level, and states are counted down to −17 eV. A shell may have gaps between its marks, so its centre is a mean and needn't be a level. Weight in a distant band can pull a mark far out, and the centre too.", "Densities of states are of both spins, and are converged to about 5%, except beside narrow peaks and in dips. Those at the Fermi level are averaged over about 0.1 eV, so beside a steep edge they take in its tail.", "The rest of the states lies in shells that aren't named, such as most elements' outer s, or in no orbital, as between the atoms. Most metals' empty p shells aren't projected on, so their neighbours' counts and shares take in part of that weight."], "structure": {"cell": {"a": 6.886, "c": 3.518}, "sites": [["Ti", "3f", 0.2534, 0, 0], ["Ti", "3g", 0.6005, 0, 0.5], ["Ge", "2c", "1/3", "2/3", 0], ["Si", "1b", 0, 0, 0.5]], "relaxed_in": "r²SCAN", "starting_structure": "a calculated one from the Open Quantum Materials Database"}, "values": {"filled_shells": {"Ti 3d": {"electrons_per_atom": 3.0, "centre_eV": -1.37, "lower_mark_eV": -4.2, "upper_mark_eV": -0.3}, "Ge 4s": {"electrons_per_atom": 1.4, "centre_eV": -8.96, "lower_mark_eV": -9.9, "upper_mark_eV": -6.7}, "Ge 4p": {"electrons_per_atom": 3.3, "centre_eV": -2.86, "lower_mark_eV": -4.5, "upper_mark_eV": -1.4}, "Si 3p": {"electrons_per_atom": 3.2, "centre_eV": -3.0, "lower_mark_eV": -4.5, "upper_mark_eV": -1.6}}, "states_at_the_fermi_level_per_eV_per_atom": 0.47, "mean_states_per_eV_per_atom_in_ranges_from_the_fermi_level": {"−1.5 to 0 eV": 0.96, "−0.3 to 0 eV": 0.73, "0 to 0.3 eV": 0.41, "0 to 1.5 eV": 0.76}, "shares_at_the_fermi_level_percent": {"Ti 3d": 91, "Ge 4p": 4, "Si 3p": 1, "the rest": 4}, "states_at_the_fermi_level_per_eV_per_atom_of_its_element": {"Ti 3d": 0.64, "Ge 4s": 0.002, "Ge 4p": 0.092, "Si 3p": 0.024}}, "ground_state": {"method": "r²SCAN", "program": "our DFT code", "energy_above_hull_meV_per_atom": 0, "magnetic_order": "none"}, "notes_on_the_results": {"notes": ["Within 1.5 eV of the Fermi level the density of states, per eV and atom and averaged over about 0.1 eV, is highest (1.72) at −0.80 eV. It stays above half of that from −1.08 to −0.23 eV. Within 1.5 eV of the Fermi level it is lowest (0.22) at −1.45 eV."]}, "run_times": {"this_property": ["Our DFT code, r²SCAN single point with density of states (9 atoms, 360 k-points, 2,299-point k-mesh for the density of states): 63 s on 4 vCPUs (AMD EPYC)."]}}